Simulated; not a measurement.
{"formula": "VIr", "space_group": "Cmmm", "property": "relaxed structure and ground state", "method": {"name": "optB86b-vdW", "program": "VASP 6.6.1", "in_general": "The crystal is relaxed with density functional theory in VASP, a plane-wave PAW code, using optB86b-vdW, a nonlocal van der Waals functional, with spin. DFT starts from a learned potential's guess (PET-MAD or PET-OMat) where that lies near the starting structure, and from the starting structure too where the guess goes far. A few collinear magnetic orders are tried wherever a moment survives, and the relaxation keeps the starting symmetry unless such an order lowers it. All this is at 0 K, for perfectly ordered crystals, without zero-point energy, spin–orbit coupling or a Hubbard U. VASP gives the energies, forces and stresses, and our own optimiser moves the atoms and the cell, with the stress corrected for the finite cutoff."}, "structure": {"cell": {"a": 5.787, "b": 6.713, "c": 2.797}, "sites": [["V", "4g", 0.2035, 0, 0], ["Ir", "4j", 0, 0.2842, 0.5]], "relaxed_in": "optB86b-vdW", "starting_structure": "a measured one from the Crystallography Open Database", "before_relaxation": {"space_group": "Cmmm", "cell": {"a": 5.791, "b": 6.756, "c": 2.796}, "sites": [["V", "4g", 0.22, 0, 0], ["Ir", "4j", 0, 0.28, 0.5]]}}, "values": {"volume_Å3_per_atom": 13.58, "density_g_per_cm3": 14.86, "formation_energy_eV_per_atom": -0.538, "band_gap_eV": 0.0, "magnetic_order": "none"}, "measured": ["Measured at an unlisted temperature: a = 5.791 Å, b = 6.756 Å and c = 2.796 Å (Giessen and Grant, Acta Crystallographica 18, 1080, 1965; COD 2310206). The relaxed volume is 0.7% smaller. In the measured cell, the relaxed fractional coordinates put every atom within 0.10 Å of its measured place."], "notes_on_the_results": {"notes": ["Relaxed VIr: space group Cmmm, 4 atoms in the primitive cell, 13.58 Å³ per atom, 14.86 g/cm³", "Neighbours: V has 3 V (1 at 2.36 and 2 at 2.80 Å) and 8 Ir (4 at 2.64 and 4 at 2.65 Å). Ir has 8 V (4 at 2.64 and 4 at 2.65 Å) and 5 Ir (2 at 2.80, 1 at 2.90 and 2 at 2.93 Å).", "Formation energy: −0.538 eV per atom, from bcc V (space group Im-3m) and fcc Ir (space group Fm-3m).", "Magnetism: no moments. No lower state came from starting with parallel or opposed spins.", "Band gap (optB86b-vdW): none, so it is a metal. The density of states at the Fermi level, averaged over about 0.1 eV, is 0.62 per eV per atom."]}, "run_times": {"this_calculation": ["VASP, optB86b-vdW single point, 11 runs (light settings): from 25 s (4 atoms, 80 k-points, spin-polarised) to 2.3 min (8 atoms, 6×6×6 k-mesh, spin-polarised) on 16 vCPUs, summing to 13 min.", "The learned potential PET-OMat, finite-difference Hessian to precondition DFT's relaxation, 2 runs (4 atoms): 7 to 12 s each on 4 vCPUs (AMD EPYC).", "VASP, optB86b-vdW relaxation, 2 runs (4 atoms, 3 steps): 90 s (350 k-points) and 4.4 min (1,944 k-points) on 16 vCPUs (AMD EPYC).", "VASP, optB86b-vdW single point with band energies (4 atoms, 784 k-points, bands at 347 k-points): 90 s on 16 vCPUs (AMD EPYC).", "Together these used 5.4 vCPU-hours."]}}